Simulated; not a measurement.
{"formula": "Zr3VTe8", "space_group": "C2/m", "property": "Bader charges", "method": {"name": "r²SCAN+rVV10, with Bader's analysis of the density", "program": "our DFT code", "known_error": "In our tests on over 100 crystals, our DFT code's and VASP's mean charges of an element differed by 0.01 e in the median, and by about 0.3 e at most, in perchlorates, where our DFT code's match a calculation with all the electrons."}, "notes": ["A Bader charge is not an oxidation state: in a salt it's usually smaller, and in an alloy it also counts how the atoms share the space.", "Our own script averages the atoms' charges, and gives any maximum of the density on a bond between two like atoms of a non-metal or metalloid to those atoms.", "Electrons between the atoms, as in an electride, count as an atom's unless the density has a maximum there.", "The values leave out spin–orbit coupling.", "The remaining notes are on the crystal's structure and ground state.", "r²SCAN+rVV10 can give a metal moments that are too large, or that the real one lacks, and can choose the wrong order."], "caution": "The crystal's structure or ground state is in some doubt; see the notes after the results.", "values": {"mean_charges_e": {"Zr": 1.74, "V": 1.17, "Te": -0.8}, "mean_basin_volumes_Å3": {"Zr": 14.8, "V": 12.2, "Te": 39.1}}, "structure": {"cell": {"a": 13.495, "b": 7.793, "c": 8.349, "beta": 122.78}, "sites": [["Zr", "2a", 0, 0, 0], ["Zr", "4e", 0.25, 0.25, 0], ["V", "2b", 0, 0.5, 0], ["Te", "4i", 0.2536, 0, 0.2595], ["Te", "4i", 0.2549, 0, 0.7492], ["Te", "8j", 0.0034, 0.2586, 0.2506]], "relaxed_in": "r²SCAN+rVV10", "starting_structure": "a calculated one from the Alexandria database"}, "ground_state": {"method": "r²SCAN+rVV10", "program": "our DFT code", "energy_above_hull_meV_per_atom": 63, "magnetic_order": "ferromagnetic", "kind_of_order_is_decided_in_this_method": false}, "notes_on_the_results": {"notes": ["The remaining notes are on the crystal's structure and ground state.", "The crystal's structure is within 0.1 Å of space group R-3m.", "The magnetic order is undecided, since the lowest states are too close to rank with confidence."]}, "run_times": {"this_property": ["Our DFT code, r²SCAN+rVV10 single point with Bader charges (12 atoms, 288 k-points, spin-polarised): 2.4 min on 16 vCPUs (AMD EPYC)."]}}